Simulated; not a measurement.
{"formula": "Sr2MnPt3Ge4", "space_group": "P-4m2", "property": "magnetocrystalline anisotropy and orbital moments", "method": {"name": "r²SCAN with spin–orbit coupling, in the projected form, by second variation, summed by tetrahedra", "program": "dft", "known_error": "On 20 ferromagnetic metals in our tests, given their measured structures and orders, it had the measured easy direction for 16 and the anisotropy constant within a factor of two for 10, but another order can reverse its sign. r²SCAN has no unique form for spins that can tilt. On 60 random magnets with small cells, in the DFT code but with smearing, older PAW data and coarser k-meshes, the spin–orbit part in its multicollinear form, which we trust less, differed from the projected form's by a median of 21%, and had the other sign for 6. In the projected form, second variation came within 10% of self-consistent runs for 56 of the 58 of those that had both."}, "notes": ["The anisotropy field is 2K/M, the magnetic hardness is √(K/μ₀M²), and the bound on the energy product is for a coercivity as large as that field.", "With so heavy an element, second variation can be a third off a self-consistent result.", "The anisotropy is for 0 K, and includes the dipolar energy. We haven't tested the orbital moments against measurements.", "An element's sites are numbered as they come in the structure.", "The remaining notes are on the crystal's structure and ground state.", "r²SCAN can give a metal moments that are too large, or that the real one lacks, and can choose the wrong order."], "structure": {"cell": {"a": 4.369, "c": 10.367}, "sites": [["Sr", "2g", 0, 0.5, 0.2535], ["Mn", "1a", 0, 0, 0], ["Pt", "1b", 0.5, 0.5, 0], ["Pt", "2g", 0, 0.5, 0.6211], ["Ge", "1c", 0.5, 0.5, 0.5], ["Ge", "1d", 0, 0, 0.5], ["Ge", "2g", 0, 0.5, 0.8687]], "relaxed_in": "r²SCAN", "starting_structure": "a calculated one from the Alexandria database"}, "values": {"anisotropy_constant_MJ_per_m3": 0.48, "anisotropy_energy_meV_per_magnetic_atom": 0.6, "easy_axis": "c", "direction_is_clear_of_the_k_point_error": true, "anisotropy_field_T": 5.6, "magnetic_hardness_parameter": 3.57, "bound_on_the_energy_product_kJ_per_m3": 9, "spin_magnetisation_T": 0.22, "orbital_moments_μB": {"spins along c": {"Mn": 0.007, "Ge3": -0.005}, "spins along a": {"Mn": 0.007, "Ge3": -0.003}}}, "ground_state": {"method": "r²SCAN", "program": "dft", "energy_above_hull_meV_per_atom": 13, "magnetic_order": "ferromagnetic"}, "notes_on_the_results": {"notes": ["Spin–orbit coupling is added to the collinear state by second variation. In r²SCAN the spin moments within atomic spheres are Mn 3.83, Ge3 −0.10 μB.", "The easy axis is c. Spins at right angles to it, along a, cost 0.60 meV per magnetic atom more, so K = 0.48 MJ/m³, to within about 0.24 from the k-points and how they are summed.", "In meV per magnetic atom, the energy along a less that along c is made of +0.72 from spin–orbit coupling in second variation with smearing, −0.09 from removing the smearing and −0.04 from the dipolar fields between the atoms (without a sample's shape). Half the change in each element's spin–orbit energy is Sr +0.06, Mn +0.41, Pt +0.17, Ge −0.08. That splits what two elements cause together equally between them, and would add up to the first part if second order were exact.", "Orbital moments are means over a site's atoms, projected on orthogonalised (Löwdin) atomic orbitals, in second variation, and positive where parallel to the atom's spin.", "The dipolar part is summed over the spin density of the run without spin–orbit coupling. It leaves out each atom's field on itself, taking an atom to be all the points that lie nearest to it. With touching spheres as the atoms, it would be −0.03 meV per magnetic atom, in place of −0.04.", "In its projected form, r²SCAN sees the spin density only along the direction that is being tested, so a tilt of the spins away from that direction has no exchange field.", "The finest k-mesh has 5,832 points. The directions' energies are summed on it by tetrahedra, which have no smearing but converge more slowly with the k-mesh. The density, the spin and orbital moments and the elements' shares have a Gaussian smearing of 0.1 eV. The PAW data and the cutoff, of 627 eV, are the defaults of the DFT code."]}, "run_times": {"this_property": ["r²SCAN single point (10 atoms, 216 k-points, spin-polarised): 71 s on 4 vCPUs (Intel Xeon).", "NumPy and SciPy, dipolar sum over the spin density: 11 s on 4 vCPUs (Intel Xeon).", "r²SCAN single point with force-theorem magnetic anisotropy, continued from the converged state, 2 runs (10 atoms, 216 k-points, spin-polarised): 8.2 min (1,728-point k-mesh for the non-self-consistent bands) and 17 min (5,832-point k-mesh for the non-self-consistent bands) on 4 vCPUs (Intel Xeon).", "Together these used 1.8 vCPU-hours."]}}